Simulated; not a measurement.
{"formula": "AgScP2Se6", "space_group": "P-31c", "property": "spin–orbit splittings at the band edges", "method": {"name": "r²SCAN with spin–orbit coupling", "program": "dft", "known_error": "In our tests on 11 semiconductors with no atom heavier than tellurium, r²SCAN's split-off energies were typically 5% under the measured ones (in Carrier and Wei, arXiv:cond-mat/0403409), while its gaps are usually too narrow, and its spin splittings have had only one test against measurement (Sakano et al., arXiv:1205.3005)."}, "notes": ["The bands, and so the gap, were made self-consistent with spin–orbit coupling, with no atom moved.", "The crystal has an inversion, which with time reversal keeps every level twofold, so no band's spins are split.", "Coordinates of k are in the reciprocal axes of the conventional cell.", "The remaining notes are on the crystal's structure and ground state.", "r²SCAN+rVV10 puts Cu's and Ag's filled d levels too high, so such a compound's gap is typically 0.6 to 1.1 eV too narrow, and can close."], "structure": {"cell": {"a": 6.465, "c": 13.42}, "sites": [["Ag", "2c", "1/3", "2/3", 0.25], ["Sc", "2a", 0, 0, 0.25], ["P", "4f", "1/3", "2/3", 0.6668], ["Se", "12i", 0.0212, 0.3308, 0.6194]], "relaxed_in": "r²SCAN+rVV10", "starting_structure": "a calculated one from the Materials Project"}, "values": {"r²SCAN_gap_without_the_coupling_eV": 1.74, "r²SCAN_gap_with_the_coupling_eV": 1.73, "valence_top_at": "near k = (0.18, 0.18, 0.15)", "conduction_bottom_at": "near k = (0.39, 0.23, 0.08)", "valence_spin_splitting_meV": 0, "valence_spin_splitting_coefficient_α_eV_Å": 0, "conduction_spin_splitting_meV": 0, "conduction_spin_splitting_coefficient_α_eV_Å": 0}, "ground_state": {"method": "r²SCAN+rVV10", "program": "dft", "energy_above_hull_meV_per_atom": 0, "magnetic_order": "none"}, "notes_on_the_results": {"notes": ["Without the coupling, neither edge is a threefold level that lies clear of the other bands, so no split-off energy is given."]}, "run_times": {"this_property": ["r²SCAN single point, 2 runs (20 atoms): 16 s (32 k-points) and 33 s (108 k-points) on 4 vCPUs (AMD EPYC).", "r²SCAN single point with band energies, 3 runs (20 atoms, 32 k-points): from 12 s (bands at 25 k-points) to 15 s (bands at 45 k-points) on 16 vCPUs (AMD EPYC), summing to 41 s.", "r²SCAN+SOC single point with band energies (20 atoms, 32 k-points, with a search for the band edges over many further k-points): 14 min on 16 vCPUs (AMD EPYC).", "Together these used 4.0 vCPU-hours."]}}